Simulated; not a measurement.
{"formula": "Ag3TaS4", "space_group": "P-43m", "property": "band gap under pressure", "method": {"name": "r²SCAN+rVV10, from cells of slightly less and more volume with the shape and atoms relaxed, at 0 K", "program": "dft", "known_error": "In our tests of r²SCAN on nine mostly stiff crystals without moments, the gap's dE/d ln V was on average 1.0 eV from the measured one and its dE/dP 7 meV per GPa, though a soft crystal's error per GPa can be many times that."}, "notes": ["The slopes leave out spin–orbit coupling, which can change them.", "The remaining notes are on the crystal's structure and ground state.", "r²SCAN+rVV10 puts Cu's and Ag's filled d levels too high, so such a compound's gap is typically 0.6 to 1.1 eV too narrow, and can close."], "caution": "Some of these results are doubtful; see the notes after them.", "values": {"gap_slope_with_pressure_meV_per_GPa": 41.2, "gap_slope_with_log_volume_eV": -1.07, "least_direct_gap_slope_with_log_volume_eV": 0.73, "hydrostatic_bulk_modulus_GPa": 26.0}, "structure": {"cell": {"a": 6.015}, "sites": [["Ag", "3c", 0, 0.5, 0.5], ["Ta", "1b", 0.5, 0.5, 0.5], ["S", "4e", 0.2762, 0.2762, 0.2762]], "relaxed_in": "r²SCAN+rVV10", "starting_structure": "a calculated one, made by putting other elements into a structure from the Materials Project or the Crystallography Open Database and relaxing it with the learned potential PET-OMat"}, "ground_state": {"method": "r²SCAN+rVV10", "program": "dft", "energy_above_hull_meV_per_atom": 34, "band_gap_eV": 2.01, "band_gap_with_spin_orbit_eV": 1.96, "magnetic_order": "none"}, "notes_on_the_results": {"notes": ["With 2% less and more volume (steps of 0.02 in ln V), and the shape and atoms relaxed, the pressure changes by +0.55 and −0.49 GPa, which is a bulk modulus of 26.0 GPa.", "The r²SCAN+rVV10 gap changes by +22 meV when squeezed and by −21 meV when stretched, so dE/d ln V is −1.07 eV and dE/dP is 41.2 meV per GPa.", "The least direct gap changes by −16 meV when squeezed and by +13 meV when stretched, so its dE/d ln V is 0.73 eV and its dE/dP is −27.9 meV per GPa.", "A slope of under 1 eV in the volume is within the method's error, so even its sign is unsure."]}, "run_times": {"this_property": ["r²SCAN+rVV10 relaxation in a fixed cell, 3 runs (8 atoms, 256 k-points): from 8 s (2 steps) to 10 s (3 steps) on 16 vCPUs (AMD EPYC), summing to 27 s.", "r²SCAN+rVV10 single point with band energies, 3 runs (8 atoms, 54 k-points, bands at 27 k-points): 10 to 12 s each on 4 vCPUs (AMD EPYC), summing to 33 s.", "Together these used 9.4 vCPU-minutes."]}}